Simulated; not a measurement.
{"formula": "Ba4P3", "space_group": "Pbam", "property": "band gap under pressure", "method": {"name": "r²SCAN+rVV10, from cells of slightly less and more volume with the shape and atoms relaxed, at 0 K", "program": "dft", "known_error": "In our tests of r²SCAN on nine mostly stiff crystals without moments, the gap's dE/d ln V was on average 1.0 eV from the measured one and its dE/dP 7 meV per GPa, though a soft crystal's error per GPa can be many times that."}, "caution": "The crystal's structure or ground state is in some doubt; see the notes after the results.", "structure": {"cell": {"a": 12.553, "b": 13.217, "c": 11.294}, "sites": [["Ba", "4e", 0, 0, 0.1827], ["Ba", "4g", 0.1068, 0.2934, 0], ["Ba", "4g", 0.2255, 0.5829, 0], ["Ba", "4h", 0.1227, 0.1296, 0.5], ["Ba", "8i", 0.096, 0.7367, 0.2815], ["Ba", "8i", 0.172, 0.4336, 0.3182], ["P", "4f", 0, 0.5, 0.1014], ["P", "4g", 0.1371, 0.8609, 0], ["P", "4h", 0.0333, 0.5792, 0.5], ["P", "4h", 0.1373, 0.887, 0.5], ["P", "8i", 0.1648, 0.1785, 0.236]], "relaxed_in": "r²SCAN+rVV10", "starting_structure": "a calculated one from the Materials Project"}, "values": {"gap_slope_with_pressure_meV_per_GPa": -47.8, "gap_slope_with_log_volume_eV": 1.63, "least_direct_gap_slope_with_log_volume_eV": 1.39, "hydrostatic_bulk_modulus_GPa": 34.0}, "ground_state": {"method": "r²SCAN+rVV10", "program": "dft", "energy_above_hull_meV_per_atom": 0, "band_gap_eV": 0.94, "magnetic_order": "none"}, "notes_on_the_results": {"notes": ["With 2% less and more volume (steps of 0.02 in ln V), and the shape and atoms relaxed, the pressure changes by +0.71 and −0.65 GPa, which is a bulk modulus of 34.0 GPa. Each 1% of volume changes a by 0.30%, b by 0.50% and c by 0.20%.", "The r²SCAN+rVV10 gap changes by −33 meV when squeezed and by +32 meV when stretched, so dE/d ln V is 1.63 eV and dE/dP is −47.8 meV per GPa.", "The least direct gap changes by −27 meV when squeezed and by +28 meV when stretched, so its dE/d ln V is 1.39 eV and its dE/dP is −40.7 meV per GPa.", "The remaining notes are on the crystal's structure and ground state.", "Learned potentials relaxed some other structures of this formula and put them higher, and DFT didn't calculate them, so one may still be lower.", "At its size, the gap in r²SCAN+rVV10 is typically 20 to 40% too narrow, by our tests, and can be under half the real one."]}, "run_times": {"this_property": ["r²SCAN+rVV10 relaxation in a fixed cell, 6 runs (56 atoms, 24 k-points): from 24 s (1 step) to 1.7 min (4 steps) on 16 vCPUs, summing to 6.6 min.", "r²SCAN+rVV10 single point with band energies, 3 runs (56 atoms, bands at 65 k-points): from 2.5 min (24 k-points) to 2.6 min (8 k-points) on 16 vCPUs (Intel Xeon), summing to 7.6 min.", "Together these used 3.8 vCPU-hours."]}}